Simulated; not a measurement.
{"formula": "Pb5SnBr12", "space_group": "C2/m", "property": "band gap", "method": {"name": "HSE06, without phonons or spin–orbit coupling, but for the values that name the coupling", "program": "dft", "known_error": "In our tests on ten halides of Tl or Pb, HSE06 without spin–orbit coupling missed the measured gap by 0.3 eV on average, either way."}, "notes": ["Whether the gap is direct is left open, since the calculated cell is nearly 3 copies of a smaller one, whose bands it folds together.", "The change that spin–orbit coupling makes to the gap is from HSE06 made self-consistent with it.", "In our tests on five halides of Tl or Pb, HSE06's gap with the coupling was 0.4 to 1.0 eV narrower than the measured one."], "structure": {"cell": {"a": 7.614, "b": 13.187, "c": 12.764, "beta": 101.47}, "sites": [["Pb", "2a", 0, 0, 0], ["Pb", "4g", 0, 0.3332, 0], ["Pb", "4h", 0, 0.1667, 0.5], ["Sn", "2d", 0, 0.5, 0.5], ["Br", "4i", 0.2151, 0, 0.632], ["Br", "4i", 0.378, 0, 0.1333], ["Br", "8j", 0.2084, 0.3356, 0.632], ["Br", "8j", 0.1221, 0.1666, 0.8659]], "relaxed_in": "r²SCAN+rVV10", "starting_structure": "a calculated one from the Alexandria database"}, "values": {"band_gap_eV": 2.88, "gap_type": null, "least_direct_gap_eV": null, "band_gap_with_spin_orbit_eV": 2.41}, "ground_state": {"method": "r²SCAN+rVV10", "program": "dft", "energy_above_hull_meV_per_atom": 42, "band_gap_eV": 2.38, "band_gap_with_spin_orbit_eV": 1.93, "magnetic_order": "none"}, "run_times": {"this_property": ["HSE06 single point with band energies (18 atoms, 18 k-points, bands at 4 k-points): 40 s on 32 vCPUs (Intel Xeon).", "HSE06 single point (18 atoms, 9 k-points): 10 s on 16 vCPUs (AMD EPYC).", "HSE06+SOC single point (18 atoms, 9 k-points): 52 s on 16 vCPUs (AMD EPYC).", "Together these used 38 vCPU-minutes."]}}